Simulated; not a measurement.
{"formula": "FeNi3B2", "space_group": "Fmm2", "property": "magnetocrystalline anisotropy and orbital moments", "method": {"name": "r²SCAN with spin–orbit coupling, in the projected form, by second variation, summed by tetrahedra", "program": "dft", "known_error": "On 20 ferromagnetic metals in our tests, given their measured structures and orders, it had the measured easy direction for 16 and the anisotropy constant within a factor of two for 10, but another order can reverse its sign. r²SCAN has no unique form for spins that can tilt. On 60 random magnets with small cells, in the DFT code but with smearing, older PAW data and coarser k-meshes, the spin–orbit part in its multicollinear form, which we trust less, differed from the projected form's by a median of 21%, and had the other sign for 6. In the projected form, second variation came within 10% of self-consistent runs for 56 of the 58 of those that had both."}, "notes": ["The anisotropy field is 2K/M, the magnetic hardness is √(K/μ₀M²), and the bound on the energy product is for a coercivity as large as that field.", "The anisotropy is for 0 K, and includes the dipolar energy. We haven't tested the orbital moments against measurements.", "An element's sites are numbered as they come in the structure.", "The remaining notes are on the crystal's structure and ground state.", "r²SCAN puts the magnetic metals Cr, Fe and Co too low in energy beside many of their compounds, so one that has been made can seem unstable, most of all where that element is among its competing phases.", "r²SCAN can give a metal moments that are too large, or that the real one lacks, and can choose the wrong order."], "caution": "The crystal's structure or ground state is in some doubt; see the notes after the results.", "values": {"anisotropy_constant_MJ_per_m3": 0.44, "anisotropy_energy_meV_per_magnetic_atom": 0.14, "easy_axis": "b", "hard_axis": "a", "direction_is_clear_of_the_k_point_error": true, "anisotropy_field_T": 1.6, "magnetic_hardness_parameter": 1.09, "bound_on_the_energy_product_kJ_per_m3": 92, "spin_magnetisation_T": 0.68, "orbital_moments_μB": {"spins along b": {"Fe": 0.04, "Ni1": 0.031, "Ni2": 0.014}, "spins along c": {"Fe": 0.035, "Ni1": 0.009, "Ni2": 0.013}}}, "structure": {"cell": {"a": 4.16, "b": 7.195, "c": 7.001}, "sites": [["Fe", "4a", 0, 0, 0], ["Ni", "4a", 0, 0, 0.3314], ["Ni", "8c", 0, 0.1666, 0.6638], ["B", "8b", 0.25, 0.25, 0.4129]], "relaxed_in": "r²SCAN", "starting_structure": "a calculated one from the Open Quantum Materials Database"}, "ground_state": {"method": "r²SCAN", "program": "dft", "energy_above_hull_meV_per_atom": 49, "magnetic_order": "ferromagnetic", "kind_of_order_is_decided_in_this_method": false}, "notes_on_the_results": {"notes": ["Spin–orbit coupling is added to the collinear state by second variation. In r²SCAN the spin moments within atomic spheres are Fe 2.56, Ni1 0.38, Ni2 0.15, B −0.06 μB. The magnetic atoms are taken to be those of Fe.", "The easiest direction is b. Spins along c cost 0.143 meV per magnetic atom more, and along a, the hardest, 0.356. The barrier between the first two is K = 0.44 MJ/m³, to within about 0.04 from the k-points and how they are summed.", "In meV per magnetic atom, the energy along c less that along b is made of +0.159 from spin–orbit coupling in second variation with smearing, +0.004 from removing the smearing and −0.020 from the dipolar fields between the atoms (without a sample's shape). Half the change in each element's spin–orbit energy is Fe −0.203, Ni +0.352, B +0.000. That splits what two elements cause together equally between them, and would add up to the first part if second order were exact.", "Orbital moments are means over a site's atoms, projected on orthogonalised (Löwdin) atomic orbitals, in second variation, and positive where parallel to the atom's spin.", "The dipolar part is summed over the spin density of the run without spin–orbit coupling. It leaves out each atom's field on itself, taking an atom to be all the points that lie nearest to it. With touching spheres as the atoms, it would be −0.023 meV per magnetic atom, in place of −0.020.", "In its projected form, r²SCAN sees the spin density only along the direction that is being tested, so a tilt of the spins away from that direction has no exchange field.", "The finest k-mesh has 19,683 points. The directions' energies are summed on it by tetrahedra, which have no smearing but converge more slowly with the k-mesh. The density, the spin and orbital moments and the elements' shares have a Gaussian smearing of 0.1 eV. The PAW data and the cutoff, of 561 eV, are the defaults of the DFT code.", "The remaining notes are on the crystal's structure and ground state.", "The magnetic order is undecided, since the lowest states are too close to rank with confidence."]}, "run_times": {"this_property": ["r²SCAN single point (6 atoms, 9×9×9 k-mesh, spin-polarised): 26 s on 4 vCPUs (Intel Xeon).", "NumPy and SciPy, dipolar sum over the spin density: 2 s on 4 vCPUs (Intel Xeon).", "r²SCAN single point with force-theorem magnetic anisotropy, continued from the converged state, 2 runs (6 atoms, 9×9×9 k-mesh, spin-polarised): 3.9 min (18×18×18 k-mesh for the non-self-consistent bands) and 7.8 min (27×27×27 k-mesh for the non-self-consistent bands) on 4 vCPUs (Intel Xeon).", "Together these used 49 vCPU-minutes."]}}